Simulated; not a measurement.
{"formula": "C16H32N6NiO14", "space_group": "P-1", "property": "effective masses", "method": {"name": "r²SCAN+rVV10 without spin–orbit coupling or phonons, as the bare bands' conductivity masses, averaged over each edge's carriers at 300 K", "program": "The DFT code and BoltzTraP2 26.3.1"}, "notes": ["A carrier's mass is the harmonic mean over directions.", "The distance to the next band is the least at one k-point, among the states within 0.1 eV of the edge.", "A density-of-states mass is that of one band with both spins which would hold as many carriers.", "The moments are held in their order, which a real crystal may have lost at 300 K. Another order, even of nearly the same energy, can halve or double a heavy mass.", "Values are capped at 50 mₑ. A heavier mass is only rough, and the interpolation's noise can make it far too light.", "Coordinates of k are in the reciprocal axes of the conventional cell.", "The remaining notes are on the crystal's structure and ground state.", "Without a U, the gap in r²SCAN+rVV10 of a compound with moments on an open d shell can be several times too narrow.", "r²SCAN+rVV10 can choose the wrong magnetic order, or give one to a crystal that really has none."], "caution": "Some of these results are doubtful; see the notes after them.", "structure": {"cell": {"a": 7.442, "b": 8.696, "c": 9.721, "alpha": 108.58, "beta": 96.26, "gamma": 96.19}, "sites": [["N", "2i", 0.0184, 0.1295, 0.3197], ["N", "2i", 0.0626, 0.1686, 0.2074], ["N", "2i", 0.0848, 0.2559, 0.4419], ["H", "2i", 0.0363, 0.3688, 0.6539], ["H", "2i", 0.0563, 0.8421, 0.4267], ["H", "2i", 0.1422, 0.7344, 0.0121], ["H", "2i", 0.2032, 0.8793, 0.1629], ["H", "2i", 0.2189, 0.3805, 0.062], ["H", "2i", 0.2573, 0.1366, 0.8892], ["H", "2i", 0.242, 0.4762, 0.8629], ["H", "2i", 0.2816, 0.5799, 0.6144], ["H", "2i", 0.3137, 0.9693, 0.8996], ["H", "2i", 0.3198, 0.6477, 0.8515], ["H", "2i", 0.3355, 0.0313, 0.402], ["H", "2i", 0.3894, 0.6545, 0.2121], ["H", "2i", 0.4187, 0.7519, 0.4815], ["H", "2i", 0.4955, 0.9468, 0.3373], ["H", "2i", 0.445, 0.149, 0.0908], ["H", "2i", 0.5043, 0.8702, 0.7597], ["Ni", "1a", 0, 0, 0], ["C", "2i", 0.0625, 0.2496, 0.5858], ["C", "2i", 0.1602, 0.3237, 0.2558], ["C", "2i", 0.1766, 0.3812, 0.4094], ["C", "2i", 0.2269, 0.1996, 0.661], ["C", "2i", 0.2351, 0.4219, 0.1806], ["C", "2i", 0.2692, 0.536, 0.4958], ["C", "2i", 0.3281, 0.5747, 0.2655], ["C", "2i", 0.3451, 0.6305, 0.4204], ["O", "2i", 0.1019, 0.83, 0.0815], ["O", "2i", 0.2585, 0.0663, 0.9523], ["O", "2i", 0.2649, 0.2655, 0.7978], ["O", "2i", 0.2209, 0.5898, 0.8819], ["O", "2i", 0.3086, 0.0935, 0.5827], ["O", "2i", 0.385, 0.9907, 0.3093], ["O", "2i", 0.4501, 0.8266, 0.8304]], "relaxed_in": "r²SCAN+rVV10", "starting_structure": "a measured one from the Crystallography Open Database"}, "values": {"electron_mass_mₑ": 11, "electron_masses_by_direction_mₑ": {"at 6° from the normal to the bc plane": 5.2, "at 12° from [011]": 20, "at 5° from [01−1]": "over 50"}, "electron_density_of_states_mass_mₑ": 8.8, "effective_density_of_conduction_states_at_300_K_per_cm3": 6.5e+20, "conduction_bottom_at": "Γ", "distance_to_the_next_conduction_band_of_its_spin_eV": 0.07, "distance_to_the_conduction_bottom_of_the_other_spin_eV": 0.01, "hole_mass_mₑ": "over 50", "hole_masses_by_direction_mₑ": {"at 7° from the normal to the ab plane": 36, "at 4° from b": "over 50", "at 3° from the normal to the bc plane": "over 50"}, "hole_density_of_states_mass_mₑ": 12, "effective_density_of_valence_states_at_300_K_per_cm3": 9.9e+20, "valence_top_at": "zone-boundary point k = (0, 0, 0.5)", "distance_to_the_next_valence_band_of_its_spin_eV": 0.36, "distance_to_the_valence_top_of_the_other_spin_eV": 0.11}, "ground_state": {"method": "r²SCAN+rVV10", "program": "dft", "energy_above_hull_meV_per_atom": 151, "magnetic_order": "ferromagnetic", "kind_of_order_is_decided_in_this_method": false}, "notes_on_the_results": {"notes": ["Electrons, whose edge lies at Γ: 5.16 mₑ at 6° from the normal to the bc plane, 19.7 at 12° from [011] and 61 at 5° from [01−1], with a harmonic mean of 11.5. Their density-of-states mass, that of one band with both spins which would hold as many carriers as all their valleys do, is 8.78 mₑ. At the edge's own wavevector, the next band of its spin lies 0.30 eV higher. Among the states within 0.1 eV of the edge, that vertical distance falls to about 0.07 eV. The other spin's edge lies about 0.01 eV higher.", "Holes, whose edge lies at the zone-boundary point k = (0, 0, 0.5): 36.4 mₑ at 7° from the normal to the ab plane, 130 at 4° from b and 860 at 3° from the normal to the bc plane, with a harmonic mean of 83. Their density-of-states mass, that of one band with both spins which would hold as many carriers as all their valleys do, is 11.6 mₑ. At the edge's own wavevector, the next band of its spin lies 0.37 eV lower. Among the states within 0.1 eV of the edge, that vertical distance falls to about 0.36 eV. The other spin's edge lies about 0.11 eV lower.", "HSE06 puts the valence top at zone-boundary point k = (0.5, 0, 0), so the holes' masses may differ from these.", "The remaining notes are on the crystal's structure and ground state.", "Its volume ends 7% smaller than in the measured structure from which it began. The calculation leaves out thermal and zero-point expansion.", "The magnetic order is undecided, since the lowest states are too close to rank with confidence. The spins lie 7.4 Å or more apart and hardly couple, so they would be paramagnetic at all but the lowest temperatures."], "on_the_method": {"known_error": "We have no test on magnets or on crystals of molecules or on bands as narrow as its electrons' and holes', whose masses depend strongly on the functional, and whose real carriers often hop as small polarons."}}, "run_times": {"this_property": ["r²SCAN+rVV10 single point with band energies, 6 runs (69 atoms, 96 k-points, spin-polarised): from 52 s (bands at 2 k-points) to 3.2 min (bands at 320 k-points) on 16 vCPUs (AMD EPYC), summing to 9.6 min.", "BoltzTraP2, band interpolation and Boltzmann transport (69 atoms, 12 bands, 318 irreducible k-points): 7 s on 4 vCPUs (AMD EPYC).", "Together these used 2.6 vCPU-hours."]}}